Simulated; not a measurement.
{"material": "amorphous SiO₂/largely crystalline HfO₂ with an oxide layer of 50% Ag and 50% Ba", "family": "dipole layers between amorphous silica and largely crystalline hafnia", "design": {"dopant": "Ag", "codopant": "Ba", "share": 50}, "added_cations_1e14_per_cm2": {"Ag": 3.63, "Ba": 3.63}, "method": "Learned potentials made this structure. NEP89 quenched the two films, and PET-MAD relaxed them, and then, with every mass set to 25 u, melted the middle of the stack at 5000 K, held it at 3200 K for 4.5 ps, cooled it to 1400 K in 9 ps and then to 100 K, and relaxed it. r²SCAN at 500 eV (PAW, Γ point, dipole correction) then relaxed it for up to 12 steps, towards 0.12 eV/Å. Atoms tagged 0 stayed where the potentials put them, and those tagged 2 moved as one body. The undoped stacks' and crystalline oxides' values were calculated beforehand in the DFT code, with the same PAW files. A threshold shift is the vacuum step of a blank, which is the same stack with a layer of HfO₂, less this stack's.", "check_against_measurements": "This method missed its check: for six elements, differences between mean shifts were 0.32 V off, where 0.25 was allowed and predicting no change gives 0.44. That supports a large change's direction, and not its size. The other quantities are unchecked. No measured shift was compared for Ag. No measured shift was compared for Ba.", "limits": "There is no silicon channel, gate metal or fixed charge, and the layer was put at the interface by hand. The potentials have no explicit long-range electrostatics. PET-MAD's energies favour large dipoles more than r²SCAN's do, so it probably exaggerates differences between layers. The slab's free faces can set its gap. The melt's height is fixed by an assumed volume for each oxide, which the added thickness mostly repeats.", "note": "This is one small glass. Its step scatters from glass to glass by 0.6 to 1.2 V, depending on the layer, so only the mean of many is a prediction. A state's shares are as the DFT code divides it among the atoms, and another division would give other shares.", "zero_of_the_shifts": "The blank only adds HfO₂ to HfO₂, which should shift nothing, yet its vacuum step lies 0.26 ± 0.05 V from that of the stack with no layer, for an unknown cause. So the zero of these shifts is unsure by about that much, and those from the blank were mostly more negative than the measured ones.", "threshold_shift_of_all_cells_V": {"mean": -1.157, "standard_error": 0.089, "cells": 121, "mean_from_the_stack_with_no_layer": -0.899}, "r2SCAN": {"vacuum_step_hafnia_less_silica_eV": 0.287, "slab_gap_eV": 2.346, "highest_filled_state_shares": {"O": 0.46, "Si": 0.0, "Hf": 0.02, "Ag": 0.5, "Ba": 0.01}, "lowest_empty_state_shares": {"O": 0.51, "Si": 0.08, "Hf": 0.02, "Ag": 0.3, "Ba": 0.08}, "threshold_shift_V": -1.875, "largest_force_left_eV_per_angstrom": 0.369, "dopants": {"Ag": {"effective_coordination_number": 2.26, "oxygen_bond_angstrom": 2.141, "share_of_its_oxygens_on_Si": 0.17, "share_of_its_oxygens_on_Hf": 0.67}, "Ba": {"effective_coordination_number": 4.86, "oxygen_bond_angstrom": 2.663, "share_of_its_oxygens_on_Si": 0.35, "share_of_its_oxygens_on_Hf": 0.59}}, "Si_O_Si_bridges": 47, "oxygens_on_one_Si": 2, "O_O_bonds": 0}, "structure_from_the_learned_potentials": {"cell_angstrom": [10.5, 10.5, 29.0], "elements": "O Si O O Si O O O O O O O Si Si O O Si Si O O Si O O O O O O Si Si O Si Si O Si Si Si O Si O O O Si Si O O O O O Si Si O O Si Si O O O O O O Si O O O O Si O O O O Si O O O O Hf O O Hf O O O O O O O Hf O O O O O O Hf O O O O Hf O O O Hf Hf O O Hf Hf O O O O O O O O Hf O Hf O Hf Hf O Hf O Hf O Hf O Hf Hf O Hf O O Hf O Hf Hf O O Hf O Hf Ag O Ba Ba Ag O Ba Ag O O Ba O O Ag", "tags": "11101010001001110000010010011111101100010101111100010010000101001011001012222211221111222121212211221211112221111112122212222121211121212221121111111111111111", "positions_angstrom": [[2.469, 5.294, 10.331], [1.891, 9.101, 11.888], [10.223, 1.785, 10.827], [10.174, 3.996, 5.15], [6.084, 1.501, 11.722], [6.128, 1.006, 5.628], [5.712, 1.516, 10.15], [4.032, 7.667, 8.251], [0.287, 7.834, 7.466], [8.171, 8.088, 7.816], [5.421, 0.158, 12.375], [9.475, 1.37, 5.541], [5.433, 10.312, 6.522], [3.184, 4.106, 9.432], [9.822, 8.355, 9.778], [9.002, 10.001, 11.5], [9.619, 8.668, 8.216], [2.504, 10.096, 6.784], [2.319, 4.42, 5.529], [2.261, 8.677, 5.982], [0.765, 8.012, 5.922], [6.848, 7.008, 9.854], [1.303, 0.606, 6.411], [10.314, 9.224, 5.311], [8.448, 7.344, 11.869], [5.412, 8.695, 6.205], [7.575, 3.194, 5.452], [2.254, 5.019, 11.954], [4.799, 9.212, 11.851], [4.647, 4.008, 10.185], [6.884, 6.944, 11.455], [8.806, 0.97, 10.842], [10.252, 4.111, 9.734], [4.936, 7.294, 6.947], [5.129, 4.311, 11.716], [0.73, 3.029, 10.45], [6.409, 2.52, 7.754], [6.594, 1.3, 8.816], [6.242, 6.45, 7.394], [2.106, 2.843, 9.577], [8.523, 5.543, 8.374], [9.573, 8.475, 11.367], [10.264, 0.127, 6.195], [8.107, 1.052, 9.387], [1.307, 3.605, 11.882], [3.423, 8.783, 12.642], [6.316, 5.444, 11.861], [5.92, 8.058, 12.128], [9.132, 2.937, 5.859], [0.816, 5.0, 5.782], [6.099, 10.469, 8.005], [2.214, 8.388, 10.412], [6.217, 2.586, 6.129], [9.75, 4.507, 8.248], [1.594, 5.951, 13.015], [9.269, 3.171, 7.463], [0.504, 5.069, 7.38], [4.152, 6.164, 6.071], [0.719, 6.55, 5.218], [4.55, 9.324, 10.247], [3.755, 4.588, 6.301], [3.792, 4.742, 12.539], [2.544, 9.824, 8.376], [3.454, 4.271, 7.865], [1.649, 0.116, 12.225], [7.463, 6.754, 8.387], [5.59, 2.893, 12.398], [7.716, 1.587, 11.905], [3.888, 0.28, 6.381], [4.923, 3.544, 5.803], [3.338, 8.749, 9.298], [9.679, 10.195, 7.658], [4.298, 9.433, 18.368], [2.739, 2.436, 21.83], [0.013, 2.428, 22.025], [4.143, 7.677, 22.32], [2.771, 0.679, 23.781], [8.023, 0.68, 23.781], [10.409, 4.141, 18.572], [3.792, 2.398, 18.187], [0.007, 5.924, 22.029], [8.017, 4.179, 23.796], [9.193, 5.819, 18.15], [6.353, 2.76, 18.617], [3.924, 0.738, 20.194], [3.74, 5.936, 18.114], [9.39, 4.175, 22.32], [2.767, 4.176, 23.79], [0.332, 0.673, 23.84], [9.31, 7.504, 16.091], [2.73, 5.922, 21.833], [6.946, 7.995, 19.136], [7.98, 5.922, 21.835], [7.983, 6.116, 19.667], [7.99, 2.438, 21.834], [0.014, 9.423, 22.021], [6.908, 0.394, 19.369], [3.906, 7.592, 20.165], [1.481, 2.427, 23.412], [8.02, 7.675, 23.785], [1.449, 7.737, 19.416], [5.578, 7.682, 23.85], [5.116, 7.49, 18.405], [0.235, 0.706, 18.022], [0.155, 0.795, 16.004], [8.892, 4.154, 20.125], [4.143, 4.179, 22.32], [6.732, 2.43, 23.417], [5.26, 9.427, 22.028], [1.161, 2.583, 18.087], [9.28, 0.714, 20.187], [3.821, 4.196, 20.138], [9.206, 7.643, 20.268], [1.225, 4.21, 20.085], [5.115, 7.646, 16.406], [0.328, 7.676, 23.845], [4.91, 4.17, 18.218], [5.583, 0.679, 23.842], [9.395, 7.673, 22.317], [5.576, 4.179, 23.849], [8.306, 9.406, 19.688], [4.149, 0.68, 22.316], [2.768, 7.675, 23.787], [6.727, 5.928, 23.42], [5.264, 2.431, 22.027], [7.968, 2.225, 19.683], [5.256, 5.93, 22.034], [2.618, 9.49, 19.616], [2.738, 9.426, 21.832], [2.432, 5.934, 19.68], [0.389, 7.558, 17.552], [1.666, 7.684, 16.138], [1.48, 9.423, 23.412], [1.708, 9.814, 17.79], [7.99, 9.426, 21.833], [2.471, 2.434, 19.73], [0.326, 4.174, 23.846], [9.4, 0.675, 22.315], [6.73, 9.427, 23.414], [1.412, 0.68, 19.843], [9.602, 9.405, 18.181], [1.476, 5.923, 23.416], [6.211, 5.616, 18.899], [5.182, 0.87, 18.405], [7.205, 7.636, 16.124], [9.127, 2.437, 18.083], [3.404, 9.677, 15.792], [7.052, 2.669, 15.729], [9.885, 5.36, 12.99], [5.479, 0.721, 16.514], [3.262, 5.861, 15.39], [9.869, 9.434, 15.505], [1.174, 5.619, 17.924], [9.102, 3.732, 14.433], [0.266, 1.868, 13.797], [5.155, 4.241, 16.303], [0.434, 8.307, 12.21], [9.132, 5.489, 15.514]]}, "structure_after_r2SCAN": {"cell_angstrom": [10.5, 10.5, 29.0], "elements": "O Si O O Si O O O O O O O Si Si O O Si Si O O Si O O O O O O Si Si O Si Si O Si Si Si O Si O O O Si Si O O O O O Si Si O O Si Si O O O O O O Si O O O O Si O O O O Si O O O O Hf O O Hf O O O O O O O Hf O O O O O O Hf O O O O Hf O O O Hf Hf O O Hf Hf O O O O O O O O Hf O Hf O Hf Hf O Hf O Hf O Hf O Hf Hf O Hf O O Hf O Hf Hf O O Hf O Hf Ag O Ba Ba Ag O Ba Ag O O Ba O O Ag", "tags": "11101010001001110000010010011111101100010101111100010010000101001011001012222211221111222121212211221211112221111112122212222121211121212221121111111111111111", "positions_angstrom": [[2.459, 5.303, 10.218], [1.873, 9.154, 11.889], [10.214, 1.792, 10.838], [10.174, 3.996, 5.15], [6.056, 1.521, 11.714], [6.128, 1.006, 5.628], [5.701, 1.517, 10.136], [4.032, 7.667, 8.251], [0.287, 7.834, 7.466], [8.171, 8.088, 7.816], [5.4, 0.172, 12.358], [9.475, 1.37, 5.541], [5.433, 10.312, 6.522], [3.184, 4.07, 9.416], [9.819, 8.374, 9.776], [8.936, 10.019, 11.463], [9.619, 8.668, 8.216], [2.504, 10.096, 6.784], [2.319, 4.42, 5.529], [2.261, 8.677, 5.982], [0.765, 8.012, 5.922], [6.839, 7.011, 9.844], [1.303, 0.606, 6.411], [10.314, 9.224, 5.311], [8.422, 7.386, 11.853], [5.412, 8.695, 6.205], [7.575, 3.194, 5.452], [2.23, 5.059, 11.83], [4.786, 9.219, 11.847], [4.64, 3.991, 10.169], [6.879, 6.955, 11.451], [8.784, 0.997, 10.841], [10.258, 4.097, 9.719], [4.936, 7.294, 6.947], [5.106, 4.333, 11.7], [0.733, 3.018, 10.443], [6.409, 2.52, 7.754], [6.594, 1.3, 8.816], [6.242, 6.45, 7.394], [2.103, 2.81, 9.56], [8.523, 5.543, 8.374], [9.542, 8.506, 11.366], [10.264, 0.127, 6.195], [8.11, 1.088, 9.37], [1.328, 3.637, 11.84], [3.408, 8.777, 12.626], [6.292, 5.458, 11.838], [5.897, 8.061, 12.112], [9.132, 2.937, 5.859], [0.816, 5.0, 5.782], [6.099, 10.469, 8.005], [2.197, 8.415, 10.414], [6.217, 2.586, 6.129], [9.75, 4.507, 8.248], [1.553, 6.131, 12.744], [9.269, 3.171, 7.463], [0.504, 5.069, 7.38], [4.152, 6.164, 6.071], [0.719, 6.55, 5.218], [4.544, 9.328, 10.24], [3.755, 4.588, 6.301], [3.748, 4.806, 12.46], [2.544, 9.824, 8.376], [3.454, 4.271, 7.865], [1.702, 0.174, 12.268], [7.463, 6.754, 8.387], [5.543, 2.911, 12.39], [7.688, 1.628, 11.885], [3.888, 0.28, 6.381], [4.923, 3.544, 5.803], [3.332, 8.748, 9.305], [9.679, 10.195, 7.658], [3.715, 9.75, 18.01], [2.157, 2.73, 21.48], [-0.569, 2.722, 21.675], [3.561, 7.972, 21.97], [2.189, 0.973, 23.431], [7.44, 0.974, 23.431], [9.815, 4.471, 18.217], [3.231, 2.703, 17.809], [-0.575, 6.218, 21.679], [7.435, 4.473, 23.446], [8.266, 5.788, 17.683], [5.771, 3.06, 18.376], [3.364, 1.06, 19.846], [3.146, 6.221, 17.727], [8.808, 4.469, 21.97], [2.185, 4.47, 23.441], [-0.25, 0.967, 23.49], [9.012, 7.783, 15.776], [2.148, 6.216, 21.483], [6.396, 8.285, 18.736], [7.398, 6.216, 21.485], [7.375, 6.378, 19.318], [7.407, 2.732, 21.485], [-0.569, 9.717, 21.671], [6.352, 0.687, 19.064], [3.345, 7.898, 19.822], [0.898, 2.721, 23.062], [7.437, 7.97, 23.436], [0.937, 8.128, 19.065], [4.996, 7.976, 23.5], [4.548, 7.783, 18.1], [-0.461, 1.053, 17.793], [-0.929, 1.196, 15.787], [8.374, 4.446, 19.83], [3.561, 4.473, 21.97], [6.149, 2.724, 23.067], [4.677, 9.721, 21.678], [0.57, 2.902, 17.707], [8.739, 1.005, 19.81], [3.238, 4.491, 19.785], [8.63, 7.892, 19.895], [0.674, 4.521, 19.707], [4.774, 7.98, 16.113], [-0.254, 7.97, 23.495], [4.369, 4.47, 17.886], [5.001, 0.973, 23.493], [8.813, 7.968, 21.967], [4.994, 4.473, 23.499], [7.737, 9.664, 19.34], [3.566, 0.975, 21.966], [2.185, 7.97, 23.438], [6.145, 6.222, 23.07], [4.682, 2.725, 21.677], [7.39, 2.525, 19.394], [4.674, 6.224, 21.684], [2.054, 9.836, 19.263], [2.155, 9.72, 21.482], [1.839, 6.26, 19.319], [0.096, 8.107, 17.079], [1.494, 8.017, 15.785], [0.897, 9.717, 23.062], [1.064, 10.156, 17.373], [7.407, 9.72, 21.483], [1.908, 2.777, 19.362], [-0.257, 4.468, 23.496], [8.818, 0.969, 21.965], [6.147, 9.722, 23.064], [0.852, 1.003, 19.48], [9.01, 9.724, 17.839], [0.893, 6.217, 23.066], [5.528, 5.944, 18.729], [4.642, 1.18, 18.101], [6.884, 7.938, 15.894], [8.532, 2.741, 17.798], [3.089, 10.005, 15.399], [6.796, 2.841, 15.57], [10.136, 5.405, 13.32], [5.048, 1.024, 16.228], [3.165, 6.254, 14.992], [8.989, 9.798, 15.177], [0.434, 6.083, 17.673], [8.782, 3.966, 14.125], [-0.011, 2.13, 13.817], [4.817, 4.526, 16.014], [0.404, 8.416, 12.202], [8.542, 5.637, 15.405]]}, "run_times": ["melt and quench of 2 cells with the learned potential PET-MAD, 64 runs (158 atoms): 1,926 to 5,491 s each on 4 vCPUs (AMD EPYC, Intel Xeon).", "r²SCAN relaxation, 122 runs (158 atoms): 113 to 1,238 s each on 16 vCPUs (AMD EPYC, Intel Xeon).", "HSE06 single point, 3 runs (158 atoms): 436 to 869 s each on 16 vCPUs (AMD EPYC, Intel Xeon)."]}